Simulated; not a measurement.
{"formula": "C14H13NOS", "space_group": "P2_1", "property": "orbital make-up of the electronic states", "method": {"name": "r²SCAN+rVV10, with Löwdin's projections of the states", "program": "our DFT code", "known_error": "In our tests on 61 crystals, our DFT code and VASP agreed within 0.05 eV on a centre and 1 point on a share nine times in ten, but another choice of orbitals often changes a share by 10 to 60% of itself, and typically moves a centre by 0.1 eV, or by 0.3 for an early metal's d and 0.7 for a metal's p."}, "notes": ["Our DFT code projects the states on free atoms' orbitals, made orthogonal by Löwdin's method, and our own script averages over energy, so counts and shares are approximate.", "A shell's centre is the mean energy of the middle 80% of its filled states, over all its element's atoms, and its marks are the means around their 10% and 90% points. Its count includes its share of the bonds, so a formally empty shell has one too.", "Energies are from the valence-band top, and states are counted down to −12 eV. A shell may have gaps between its marks, so its centre is a mean and needn't be a level. Weight in a distant band can pull a mark far out, and the centre too.", "The shares of the highest filled and the lowest empty state are means over any states that are degenerate with them. Those within 0.3 eV can differ, since a flatter band nearby can outweigh that state.", "The rest of the states lies in shells that aren't named, such as most elements' outer s, or in no orbital, as between the atoms.", "The remaining notes are on the crystal's structure and ground state.", "In a crystal of molecules, the gap in r²SCAN+rVV10 was typically 35 to 45% narrower than by G₀W₀ in our tests."], "caution": "Some of these results are doubtful; see the notes after them.", "values": {"filled_shells": {"C 2p": {"electrons_per_atom": 2.8, "centre_eV": -5.34, "lower_mark_eV": -9.7, "upper_mark_eV": -1.3}, "H 1s": {"electrons_per_atom": 0.7, "centre_eV": -6.15, "lower_mark_eV": -10.1, "upper_mark_eV": -2.4}, "O 2p": {"electrons_per_atom": 4.4, "centre_eV": -3.76, "lower_mark_eV": -7.6, "upper_mark_eV": -1.1}, "N 2p": {"electrons_per_atom": 3.3, "centre_eV": -6.44, "lower_mark_eV": -10.9, "upper_mark_eV": -1.2}, "S 3p": {"electrons_per_atom": 4.0, "centre_eV": -2.7, "lower_mark_eV": -6.2, "upper_mark_eV": -0.6}}, "shares_within_0.3_eV_of_the_valence_band_top_percent": {"C 2p": 71, "H 1s": 16, "O 2p": 5, "S 3p": 5, "N 2p": 1, "the rest": 1}, "shares_within_0.3_eV_of_the_conduction_band_bottom_percent": {"C 2p": 84, "S 3p": 5, "H 1s": 1, "N 2p": 1, "the rest": 9}, "shares_of_the_highest_filled_state_percent": {"C 2p": 79, "H 1s": 12, "S 3p": 4, "O 2p": 3, "the rest": 1}, "shares_of_the_lowest_empty_state_percent": {"C 2p": 84, "S 3p": 4, "H 1s": 1, "N 2p": 1, "the rest": 9}}, "structure": {"cell": {"a": 9.81, "b": 5.85, "c": 9.761, "beta": 103.84}, "sites": [["C", "2a", 0.0505, 0.0113, 0.1845], ["C", "2a", 0.0591, 0.5359, 0.7343], ["C", "2a", 0.0959, 0.1373, 0.0836], ["C", "2a", 0.1013, 0.6483, 0.3118], ["C", "2a", 0.2048, 0.0062, 0.0487], ["C", "2a", 0.2254, 0.6118, 0.4351], ["C", "2a", 0.2212, 0.81, 0.1272], ["C", "2a", 0.2689, 0.7828, 0.5356], ["C", "2a", 0.2964, 0.4037, 0.4497], ["C", "2a", 0.3038, 1, 0.9546], ["C", "2a", 0.3282, 0.6552, 0.0934], ["C", "2a", 0.3794, 0.7431, 0.6513], ["C", "2a", 0.4077, 0.3643, 0.5661], ["C", "2a", 0.4481, 0.533, 0.6678], ["H", "2a", 0.0386, 0.6766, 0.6581], ["H", "2a", 0.0534, 0.2993, 0.0404], ["H", "2a", 0.0716, 0.4852, 0.2584], ["H", "2a", 0.1646, 0.5587, 0.8017], ["H", "2a", 0.2137, 0.9449, 0.5247], ["H", "2a", 0.2505, 0.0036, 0.8423], ["H", "2a", 0.2638, 0.2713, 0.3704], ["H", "2a", 0.2865, 0.4889, 0.0507], ["H", "2a", 0.3834, 0.1355, 0.9749], ["H", "2a", 0.4116, 0.8746, 0.7303], ["H", "2a", 0.4181, 0.6221, 0.1827], ["H", "2a", 0.4623, 0.2017, 0.5759], ["H", "2a", 0.4664, 0.0038, 0.2405], ["O", "2a", 0.3754, 0.7814, 0.9866], ["N", "2a", 0.1279, 0.8134, 0.2105], ["S", "2a", 0.0543, 0.266, 0.6374]], "relaxed_in": "r²SCAN+rVV10", "starting_structure": "a measured one from the Crystallography Open Database"}, "ground_state": {"method": "r²SCAN+rVV10", "program": "our DFT code", "energy_above_hull_meV_per_atom": 230, "magnetic_order": "none"}, "notes_on_the_results": {"notes": ["What a shell has below the lowest energy that is counted, as in the 2s bands of N, O and F, is left out, so its count can be short. That limit may run through a band here, so the marks and centres of H 1s and N 2p may depend on it."]}, "run_times": {"this_property": ["Our DFT code, r²SCAN+rVV10 single point with density of states (60 atoms, 45 k-points, 360-point k-mesh for the density of states): 1.9 min on 16 vCPUs (AMD EPYC)."]}}